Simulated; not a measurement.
{"formula": "Li2ZrO3", "space_group": "C2/c", "property": "effective masses", "method": {"name": "r²SCAN without spin–orbit coupling or phonons, as the bare bands' conductivity masses, averaged over each edge's carriers at 300 K", "program": "The DFT code and BoltzTraP2 26.3.1", "known_error": "In our tests against HSE06 with spin–orbit coupling, r²SCAN's mean masses were 8% off for the electrons of 12 semiconductors and 13% off for the holes of nine, which were mostly too light."}, "notes": ["A carrier's mass is the harmonic mean over directions.", "The distance to the next band is the least at one k-point, among the states within 0.1 eV of the edge.", "Coordinates of k are in the reciprocal axes of the conventional cell.", "The remaining notes are on the crystal's structure and ground state.", "The gap in r²SCAN is typically 20 to 30% too narrow, by our tests."], "values": {"electron_mass_mₑ": 0.8, "electron_masses_by_direction_mₑ": {"at 31° from the normal to the ab plane": 0.53, "along b": 0.67, "at 31° from a": 2.5}, "electron_density_of_states_mass_mₑ": 0.94, "effective_density_of_conduction_states_at_300_K_per_cm3": 2.3e+19, "conduction_bottom_at": "zone-boundary point k = (0, 1, 0)", "distance_to_the_next_conduction_band_eV": 1.1, "hole_mass_mₑ": 2.3, "hole_masses_by_direction_mₑ": {"at 7° from a": 1.8, "at 7° from the normal to the ab plane": 2.5, "along b": 2.7}, "hole_density_of_states_mass_mₑ": 3.0, "effective_density_of_valence_states_at_300_K_per_cm3": 1.3e+20, "valence_top_at": "Γ", "distance_to_the_next_valence_band_eV": 0.07}, "structure": {"cell": {"a": 5.371, "b": 9.034, "c": 5.397, "beta": 112.03}, "sites": [["Li", "4e", 0, 0.2413, 0.25], ["Li", "4e", 0, 0.925, 0.25], ["Zr", "4e", 0, 0.5913, 0.25], ["O", "4c", 0.25, 0.25, 0], ["O", "8f", 0.2309, 0.4243, 0.5127]], "relaxed_in": "r²SCAN", "starting_structure": "a calculated one from the Materials Project"}, "ground_state": {"method": "r²SCAN", "program": "dft", "energy_above_hull_meV_per_atom": 0, "magnetic_order": "none"}, "run_times": {"this_property": ["r²SCAN single point with band energies (12 atoms, 84 k-points, bands at 129 k-points): 14 s on 4 vCPUs (AMD EPYC).", "r²SCAN single point with band energies, 4 runs (12 atoms, 84 k-points): from 8 s (bands at 259 k-points) to 17 s (bands at 300 k-points) on 16 vCPUs, summing to 42 s.", "BoltzTraP2, band interpolation and Boltzmann transport (12 atoms, 5 bands, 652 irreducible k-points): 11 s on 4 vCPUs (Intel Xeon).", "Together these used 13 vCPU-minutes."]}}